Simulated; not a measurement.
{"formula": "Mg3Pt4Ga4", "space_group": "Immm", "property": "orbital make-up of the electronic states", "method": {"name": "r²SCAN, with Löwdin's projections of the states", "program": "our DFT code", "known_error": "In our tests on 61 crystals, our DFT code and VASP agreed within 0.05 eV on a centre and 1 point on a share nine times in ten, but another choice of orbitals often changes a share by 10 to 60% of itself, and typically moves a centre by 0.1 eV, or by 0.3 for an early metal's d and 0.7 for a metal's p."}, "notes": ["Our DFT code projects the states on free atoms' orbitals, made orthogonal by Löwdin's method, and our own script averages over energy, so counts and shares are approximate.", "A shell's centre is the mean energy of the middle 80% of its filled states, over all its element's atoms, and its marks are the means around their 10% and 90% points. Its count includes its share of the bonds, so a formally empty shell has one too.", "Energies are from the Fermi level, and states are counted down to −12 eV, or −17 for Ga 4s and Ga 4p. A shell may have gaps between its marks, so its centre is a mean and needn't be a level. Weight in a distant band can pull a mark far out, and the centre too.", "Densities of states are of both spins, and are converged to about 5%, except beside narrow peaks and in dips. Those at the Fermi level are averaged over about 0.1 eV, so beside a steep edge they take in its tail.", "The rest of the states lies in shells that aren't named, such as most elements' outer s, or in no orbital, as between the atoms. Most metals' empty p shells aren't projected on, so their neighbours' counts and shares take in part of that weight.", "These states are calculated without spin–orbit coupling, which would split Pt 5d."], "values": {"filled_shells": {"Pt 5d": {"electrons_per_atom": 9.2, "centre_eV": -3.66, "lower_mark_eV": -5.3, "upper_mark_eV": -2.2}, "Ga 4s": {"electrons_per_atom": 1.2, "centre_eV": -6.63, "lower_mark_eV": -9.8, "upper_mark_eV": -1.6}, "Ga 4p": {"electrons_per_atom": 2.3, "centre_eV": -3.92, "lower_mark_eV": -8.0, "upper_mark_eV": -0.6}}, "states_at_the_fermi_level_per_eV_per_atom": 0.37, "mean_states_per_eV_per_atom_in_ranges_from_the_fermi_level": {"−1.5 to 0 eV": 0.35, "−0.3 to 0 eV": 0.36, "0 to 0.3 eV": 0.35, "0 to 1.5 eV": 0.29}, "shares_at_the_fermi_level_percent": {"Ga 4p": 45, "Pt 5d": 24, "Ga 4s": 9, "the rest": 22}, "states_at_the_fermi_level_per_eV_per_atom_of_its_element": {"Pt 5d": 0.24, "Ga 4s": 0.088, "Ga 4p": 0.45}}, "structure": {"cell": {"a": 3.192, "b": 8.098, "c": 14.269}, "sites": [["Mg", "2a", 0, 0, 0], ["Mg", "4j", 0.5, 0, 0.3983], ["Pt", "4h", 0, 0.2182, 0.5], ["Pt", "4i", 0, 0, 0.2418], ["Ga", "8l", 0, 0.2921, 0.3305]], "relaxed_in": "r²SCAN", "starting_structure": "a calculated one from the Alexandria database"}, "ground_state": {"method": "r²SCAN", "program": "our DFT code", "energy_above_hull_meV_per_atom": 70, "magnetic_order": "none"}, "notes_on_the_results": {"notes": ["Within 1.5 eV of the Fermi level the density of states, per eV and atom and averaged over about 0.1 eV, is highest (0.39) at −0.95 eV. Within 1.5 eV of the Fermi level it is lowest (0.24) at +1.35 eV."]}, "run_times": {"this_property": ["Our DFT code, r²SCAN single point with density of states (11 atoms, 11×11×11 k-mesh, 21×21×21 k-mesh for the density of states): 91 s on 16 vCPUs (AMD EPYC)."]}}